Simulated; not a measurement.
{"material": "amorphous Si₀.₆Hf₀.₄O₁.₇₁N₀.₁₉ on 4H-SiC", "family": "amorphous insulators on GaN and silicon carbide", "design": {"channel": "4H-SiC", "host": "Si", "guest": "Hf", "share": 0.4, "nitrogen": 0.1}, "what": "one cell of amorphous Si₀.₆Hf₀.₄O₁.₇₁N₀.₁₉", "formula": "Hf15N8O64Si23", "method": "Quenched from the melt with the learned potential PET-MAD, which also gave the vibrations, and relaxed with its cell in r²SCAN (our DFT code). The gap with vibrations is from one snapshot, so its difference from the gap at rest is noisy. A gap is at Γ. It passes over one filled level for every 20 anions, and up to as many empty ones that are spread over fewer than ten atoms. The optical permittivity is from r²SCAN in VASP.", "check_against_measurements": {"summary": "Barriers for holes were compared with 18 photoemission values from three groups, mostly of simple oxides on GaN. A change of insulator within one group's values was 0.63 eV off, against 1.03 eV for predicting no change, but among the metal oxides alone it was hardly better than predicting no change. Barriers for electrons failed the same check (1.6 eV off, no better than no change), and oxynitrides, the interface's own dipole and the other properties are unchecked.", "properties": {"barrier for holes": {"bar": "missed, with an error in a change of 0.63 eV, where 0.5 was allowed and predicting no change gives 1.03", "least_change_taken_as_resolved": "0.65 eV"}}, "failed": {"barrier for electrons": "an error in a change of 1.63 eV, against a bar of 0.50 and 1.60 for predicting no change"}}, "known_limit": "Against 12 measured cases on GaN and SiC, ten of this method's conduction edges were within about 0.8 eV, as often high as low. MgO's was about 3 eV too low, and that of an oxide of Al and Ti 1.5 eV too high. So a change in the barrier for electrons between insulators was no better than predicting none.", "caveats": ["By our own rule, a cell is partly crystallised if its cations' strongest Bragg peak is over half a perfect crystal's. Glassy ones have 0.15 to 0.4 of it, and some lie between.", "The hybrid's gaps of these glasses can miss those of real films by about 2 eV either way. Silica's is 9.9 eV against a measured 8.9 (Afanas'ev and Stesmans, 2000), and MgO's barriers on GaN are 2.3 eV for holes and 0.1 for electrons, against a measured 1.2 and 2.8 (Supardan and colleagues, 2019)."], "quench_ps": 13.8, "partly_crystallised": false, "density_g_cm3": 4.219, "optical_permittivity_zz": 2.688, "gap_ev": {"r2scan": 4.759, "hse06": 5.801, "dielectric_dependent_pbe0": 7.534, "dielectric_dependent_pbe0_with_vibrations": 7.285}, "cations": {"Hf": {"anions_around": 5.933, "median_bond_angstrom": 2.108}, "Si": {"anions_around": 4.0, "median_bond_angstrom": 1.637}}, "largest_force_left_ev_angstrom": 0.01, "structure_from_learned_potential": {"lattice_angstrom": [[12.082, 0.0, 0.0], [0.0, 12.082, 0.0], [0.0, 0.0, 12.082]], "sites_fractional": [["O", 0.7885, 0.7904, 0.7045], ["Si", 0.2935, 0.74, 0.4926], ["O", 0.1617, 0.7349, 0.5203], ["N", 0.8812, 0.325, 0.2508], ["O", 0.5285, 0.3645, 0.8182], ["Si", 0.9895, 0.4503, 0.0123], ["Si", 0.527, 0.2832, 0.1557], ["Si", 0.9172, 0.7492, 0.6989], ["Si", 0.3829, 0.4184, 0.491], ["O", 0.0786, 0.5438, 0.6617], ["Si", 0.311, 0.9016, 0.9217], ["O", 0.7122, 0.3708, 0.6465], ["N", 0.0301, 0.5421, 0.1164], ["O", 0.6171, 0.8059, 0.5524], ["O", 0.4349, 0.3022, 0.5363], ["O", 0.3125, 0.6715, 0.3763], ["Hf", 0.9926, 0.2226, 0.1798], ["O", 0.2457, 0.4575, 0.1986], ["O", 0.87, 0.2426, 0.4623], ["O", 0.0596, 0.1303, 0.3049], ["Hf", 0.5192, 0.9119, 0.4442], ["Hf", 0.1992, 0.6053, 0.1615], ["Si", 0.2441, 0.3457, 0.2743], ["O", 0.6133, 0.5452, 0.1563], ["O", 0.1069, 0.3305, 0.2739], ["O", 0.6531, 0.4034, 0.99], ["O", 0.5225, 0.7565, 0.3684], ["Si", 0.3513, 0.5831, 0.6718], ["N", 0.3877, 0.6966, 0.593], ["O", 0.7917, 0.3168, 0.8449], ["O", 0.3007, 0.1227, 0.442], ["Hf", 0.0107, 0.9142, 0.5615], ["O", 0.7159, 0.5216, 0.8285], ["O", 0.7007, 0.1963, 0.3462], ["O", 0.4338, 0.9322, 0.283], ["Si", 0.1045, 0.0125, 0.3334], ["N", 0.0135, 0.8473, 0.7275], ["Hf", 0.0114, 0.4652, 0.3017], ["N", 0.502, 0.1051, 0.4406], ["O", 0.4907, 0.273, 0.0236], ["Hf", 0.9476, 0.9213, 0.1589], ["O", 0.1333, 0.981, 0.4612], ["O", 0.2185, 0.6037, 0.0018], ["O", 0.3064, 0.936, 0.0525], ["Si", 0.6638, 0.7575, 0.6709], ["Si", 0.1398, 0.8992, 0.7535], ["Hf", 0.275, 0.9956, 0.5718], ["Hf", 0.3807, 0.0947, 0.2909], ["N", 0.8468, 0.5587, 0.2468], ["O", 0.3248, 0.8683, 0.4583], ["O", 0.048, 0.6491, 0.2796], ["Si", 0.527, 0.3756, 0.9483], ["O", 0.9135, 0.5251, 0.4461], ["Si", 0.8207, 0.328, 0.7135], ["Si", 0.7967, 0.5374, 0.3784], ["O", 0.9228, 0.6351, 0.7673], ["O", 0.461, 0.3984, 0.1928], ["O", 0.7074, 0.1225, 0.5464], ["O", 0.1814, 0.9121, 0.8801], ["O", 0.8643, 0.208, 0.6737], ["O", 0.4893, 0.4989, 0.4704], ["O", 0.2554, 0.859, 0.6895], ["O", 0.09, 0.9149, 0.0878], ["Si", 0.2101, 0.9061, 0.1418], ["Hf", 0.745, 0.442, 0.1527], ["O", 0.3168, 0.4788, 0.5928], ["N", 0.399, 0.6312, 0.1554], ["O", 0.0252, 0.325, 0.0503], ["O", 0.0313, 0.4828, 0.8847], ["O", 0.2902, 0.2275, 0.2352], ["Si", 0.4059, 0.1731, 0.5217], ["O", 0.7082, 0.6232, 0.4214], ["Hf", 0.608, 0.4747, 0.7199], ["Si", 0.9922, 0.5179, 0.7605], ["O", 0.3551, 0.1249, 0.6352], ["O", 0.4574, 0.5595, 0.7551], ["Si", 0.762, 0.4279, 0.9136], ["O", 0.7369, 0.4138, 0.3775], ["O", 0.6598, 0.9777, 0.3904], ["O", 0.656, 0.3072, 0.174], ["O", 0.3597, 0.7738, 0.9017], ["Si", 0.9464, 0.6414, 0.1851], ["O", 0.9167, 0.4206, 0.7079], ["O", 0.6431, 0.6245, 0.6391], ["Hf", 0.0548, 0.6058, 0.5153], ["O", 0.4588, 0.4906, 0.9934], ["Si", 0.4827, 0.5218, 0.1377], ["O", 0.9169, 0.078, 0.131], ["O", 0.9429, 0.7473, 0.5614], ["O", 0.4484, 0.9392, 0.6015], ["O", 0.0088, 0.9191, 0.3082], ["O", 0.121, 0.5, 0.4172], ["Si", 0.8386, 0.15, 0.5566], ["Hf", 0.3468, 0.6099, 0.9114], ["Si", 0.7963, 0.2906, 0.3582], ["Hf", 0.4287, 0.8415, 0.7274], ["O", 0.3948, 0.9625, 0.8399], ["Hf", 0.3923, 0.7582, 0.2628], ["O", 0.9038, 0.7597, 0.1384], ["O", 0.2164, 0.9924, 0.2498], ["O", 0.9063, 0.0331, 0.5471], ["O", 0.2628, 0.604, 0.7715], ["O", 0.499, 0.1667, 0.211], ["O", 0.5796, 0.7922, 0.767], ["Hf", 0.562, 0.6455, 0.485], ["O", 0.2337, 0.7836, 0.1899], ["N", 0.8484, 0.4617, 0.0146], ["Si", 0.6446, 0.106, 0.4272], ["O", 0.3058, 0.3812, 0.3898], ["O", 0.1259, 0.0054, 0.6647]]}, "structure_after_r2scan": {"lattice_angstrom": [[12.232, -0.05, -0.269], [-0.05, 11.758, -0.161], [-0.269, -0.161, 12.212]], "sites_fractional": [["O", 0.7945, 0.7951, 0.7105], ["Si", 0.2895, 0.7454, 0.4978], ["O", 0.1582, 0.742, 0.5259], ["N", 0.8781, 0.3188, 0.247], ["O", 0.5216, 0.3602, 0.8157], ["Si", 0.9833, 0.4385, 0.0093], ["Si", 0.5225, 0.2744, 0.1501], ["Si", 0.9227, 0.757, 0.705], ["Si", 0.3836, 0.4264, 0.4897], ["O", 0.0743, 0.5308, 0.6699], ["Si", 0.317, 0.911, 0.9296], ["O", 0.6977, 0.3622, 0.646], ["N", 0.0294, 0.5356, 0.1097], ["O", 0.6227, 0.8094, 0.5587], ["O", 0.4414, 0.3136, 0.5395], ["O", 0.3036, 0.6748, 0.3816], ["Hf", 0.9882, 0.2165, 0.1767], ["O", 0.2418, 0.4553, 0.1992], ["O", 0.8726, 0.2415, 0.4582], ["O", 0.0554, 0.1258, 0.3014], ["Hf", 0.5161, 0.9128, 0.455], ["Hf", 0.1954, 0.601, 0.1492], ["Si", 0.2406, 0.3433, 0.2738], ["O", 0.6139, 0.5392, 0.1563], ["O", 0.1053, 0.329, 0.2747], ["O", 0.6509, 0.3922, 0.9868], ["O", 0.5163, 0.753, 0.3792], ["Si", 0.3521, 0.5909, 0.6741], ["N", 0.3824, 0.7082, 0.6021], ["O", 0.7876, 0.3092, 0.839], ["O", 0.3052, 0.1292, 0.4448], ["Hf", 0.0189, 0.9117, 0.5599], ["O", 0.7071, 0.5161, 0.8317], ["O", 0.6992, 0.193, 0.3432], ["O", 0.4275, 0.9281, 0.291], ["Si", 0.1043, 0.0075, 0.3311], ["N", 0.0218, 0.858, 0.728], ["Hf", 0.017, 0.4693, 0.3039], ["N", 0.5042, 0.1113, 0.4435], ["O", 0.4864, 0.2639, 0.0173], ["Hf", 0.9503, 0.9144, 0.1466], ["O", 0.1331, 0.9836, 0.4596], ["O", 0.2197, 0.5897, 0.9937], ["O", 0.3075, 0.9441, 0.0606], ["Si", 0.6681, 0.7625, 0.6785], ["Si", 0.1467, 0.9154, 0.7554], ["Hf", 0.2755, 0.0069, 0.5751], ["Hf", 0.3788, 0.0939, 0.2949], ["N", 0.8508, 0.5582, 0.2427], ["O", 0.323, 0.8765, 0.4667], ["O", 0.0512, 0.6482, 0.2718], ["Si", 0.5231, 0.3684, 0.9451], ["O", 0.9192, 0.5287, 0.4432], ["Si", 0.8109, 0.3264, 0.71], ["Si", 0.8043, 0.5411, 0.3711], ["O", 0.9338, 0.6438, 0.7757], ["O", 0.4591, 0.3924, 0.188], ["O", 0.7139, 0.1209, 0.5412], ["O", 0.1904, 0.9316, 0.8814], ["O", 0.8679, 0.2105, 0.6682], ["O", 0.4892, 0.5075, 0.4705], ["O", 0.2614, 0.8756, 0.696], ["O", 0.0917, 0.9153, 0.082], ["Si", 0.2107, 0.9067, 0.1402], ["Hf", 0.7433, 0.4329, 0.1496], ["O", 0.3175, 0.4862, 0.5887], ["N", 0.3994, 0.6277, 0.1577], ["O", 0.0204, 0.3118, 0.0467], ["O", 0.0201, 0.4691, 0.884], ["O", 0.2839, 0.2221, 0.234], ["Si", 0.4123, 0.1805, 0.5248], ["O", 0.7201, 0.6302, 0.4169], ["Hf", 0.5985, 0.4707, 0.72], ["Si", 0.986, 0.5159, 0.7637], ["O", 0.3634, 0.1375, 0.6373], ["O", 0.4585, 0.566, 0.7576], ["Si", 0.756, 0.4194, 0.9128], ["O", 0.7419, 0.4154, 0.3698], ["O", 0.6496, 0.9726, 0.3901], ["O", 0.6511, 0.298, 0.1694], ["O", 0.356, 0.777, 0.9124], ["Si", 0.9478, 0.6354, 0.1764], ["O", 0.8956, 0.4317, 0.7042], ["O", 0.6467, 0.6247, 0.6443], ["Hf", 0.0556, 0.6028, 0.5292], ["O", 0.4593, 0.4869, 0.9923], ["Si", 0.4833, 0.5181, 0.1367], ["O", 0.9105, 0.0718, 0.1237], ["O", 0.9436, 0.7445, 0.5692], ["O", 0.454, 0.9479, 0.6103], ["O", 0.0136, 0.9086, 0.2958], ["O", 0.1224, 0.5038, 0.4254], ["Si", 0.844, 0.1482, 0.5506], ["Hf", 0.3465, 0.6092, 0.9118], ["Si", 0.7981, 0.2869, 0.3531], ["Hf", 0.4338, 0.8526, 0.7332], ["O", 0.4047, 0.9692, 0.8555], ["Hf", 0.387, 0.7535, 0.2704], ["O", 0.9043, 0.751, 0.1222], ["O", 0.2154, 0.9895, 0.2536], ["O", 0.9117, 0.0296, 0.5406], ["O", 0.2644, 0.6063, 0.7698], ["O", 0.4903, 0.1594, 0.2074], ["O", 0.5856, 0.8014, 0.7698], ["Hf", 0.5812, 0.6452, 0.4845], ["O", 0.2343, 0.7794, 0.1815], ["N", 0.8445, 0.4517, 0.0153], ["Si", 0.6437, 0.1062, 0.4248], ["O", 0.3064, 0.3827, 0.3883], ["O", 0.1296, 0.0178, 0.6624]]}, "run_times": ["r²SCAN and HSE06 on the channel's crystal in our DFT code (8 atoms): 8 s on 16 vCPUs (Intel Xeon).", "melt, quench and vibrations of the glass with PET-MAD, 6 runs (110 atoms): 2,284 to 2,902 s each on 4 vCPUs (AMD EPYC).", "r²SCAN relaxation of the glass in our DFT code, 6 runs (110 atoms): 137 to 365 s each on 16 vCPUs (AMD EPYC, Intel Xeon).", "levels of the glass in our DFT code, once with HSE06 and twice with dielectric-dependent PBE0, 6 runs (110 atoms): 372 to 637 s each on 16 vCPUs (AMD EPYC, Intel Xeon).", "melt and quench of the insulator on the channel with PET-MAD, 10 runs (281 atoms): 1,074 to 1,912 s each on 16 vCPUs (AMD EPYC, Intel Xeon).", "r²SCAN relaxation of the stack in our DFT code, 10 runs (377 atoms): 269 to 599 s each on 16 vCPUs (AMD EPYC, Intel Xeon)."]}